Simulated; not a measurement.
{"formula": "Mg3AgBi", "space_group": "P2_1/m", "property": "electric field gradients and quadrupole couplings", "method": {"name": "r²SCAN", "program": "dft", "known_error": "In our tests on 74 crystals, 83 quadrupole couplings of various elements lay typically 10% from the measured ones, and within 25% four times in five, though small ones can be far off."}, "notes": ["The gradients are for atoms at rest. Vzz is the tensor's principal value of largest size. A coupling is the size of eQVzz/h, for the isotope's tabulated quadrupole moment Q (Stone, IAEA, INDC(NDS)-0833, 2021, and for Bi arXiv:2503.19488). A site's number counts its element's sites in the structure's order. The gradients are calculated with harder PAW data than usual, which can change the gradients at elements other than Bi by about a tenth.", "Spin–orbit coupling is left out, which can move the gradients at and beside Bi. In our tests it moved some heavy elements' by next to nothing, and Bi's in Bi₂Se₃ by over half."], "caution": "Some of these results are doubtful; see the notes after them.", "values": {"sites": {"Mg1": {"Vzz_1e21_V_per_m2": 1.03, "asymmetry": 0.16, "isotope": "25Mg", "quadrupole_coupling_size_MHz": 4.98, "highest_NQR_line_MHz": 1.49}, "Mg2": {"Vzz_1e21_V_per_m2": -1.21, "asymmetry": 0.44, "isotope": "25Mg", "quadrupole_coupling_size_MHz": 5.84, "highest_NQR_line_MHz": 1.69}, "Mg3": {"Vzz_1e21_V_per_m2": -0.36, "asymmetry": 0.34, "isotope": "25Mg", "quadrupole_coupling_size_MHz": 1.72, "highest_NQR_line_MHz": 0.505}, "Ag": {"Vzz_1e21_V_per_m2": 9.09, "asymmetry": 0.24}, "Bi": {"Vzz_1e21_V_per_m2": 31.5, "asymmetry": 0.14, "Vzz_axis": "towards a neighbouring Mg", "isotope": "209Bi", "quadrupole_coupling_size_MHz": 321, "highest_NQR_line_MHz": 53.5}}}, "structure": {"cell": {"a": 7.396, "b": 4.482, "c": 7.53, "beta": 109.93}, "sites": [["Mg", "2e", 0.0085, 0.25, 0.1962], ["Mg", "2e", 0.3371, 0.25, 0.9522], ["Mg", "2e", 0.6723, 0.25, 0.3739], ["Ag", "2e", 0.0705, 0.25, 0.6082], ["Bi", "2e", 0.6804, 0.25, 0.7856]], "relaxed_in": "r²SCAN", "starting_structure": "a calculated one from the Alexandria database"}, "ground_state": {"method": "r²SCAN", "program": "dft", "energy_above_hull_meV_per_atom": 107, "magnetic_order": "none"}, "notes_on_the_results": {"notes": ["By Löwdin's projections, Bi's p orbital along the axis of Vzz holds 1.48 electrons, and the two across it 1.59 each on average. These counts move charge from anions to cations, so they compare only between sites with like neighbours, and to about 0.03 electron. In our tests an imbalance of under 0.2 electron followed the gradient poorly.", "At Mg1, Mg2, Mg3 and Ag, a coarser mesh of k-points may change the gradient by up to a quarter, or by 0.04 × 10²¹ V/m² where it is small."]}, "run_times": {"this_property": ["r²SCAN single point with electric field gradients, 2 runs (10 atoms, 800 eV cutoff): 78 s (864 k-points) and 3.0 min (1,764 k-points) on 16 vCPUs (Intel Xeon).", "r²SCAN single point (10 atoms, 384 k-points): 25 s on 16 vCPUs (Intel Xeon).", "Together these used 75 vCPU-minutes."]}}